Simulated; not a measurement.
{"formula": "Tl2SbF5", "space_group": "Cmcm", "property": "lattice thermal conductivity", "of": {"temperature_K": 600}, "method": {"name": "the phonons' Boltzmann equation with three-phonon, four-phonon and isotope scattering, and wave-like tunnelling between branches, on forces from r²SCAN+rVV10", "program": "The DFT code, phono3py 4.13 and FourPhonon 1.3, with our own scripts for the force constants", "known_error": "In our tests near 300 K, some in PBEsol, crystals that were too anharmonic for this method or had imaginary modes came out at 0.3 to 4 times the measured value."}, "notes": ["The crystal is taken as perfectly ordered, and any mixing of its elements on one kind of site, as in a solid solution, would usually lower the conductivity, and greatly if their masses differ widely.", "An element's sites are numbered in the order in which the structure lists them.", "Wavevectors q are in the reciprocal axes of the conventional cell. After ≡ comes the shortest equivalent one.", "The vibrations are calculated without spin–orbit coupling, which can shift them with such heavy atoms.", "The remaining notes are on the crystal's structure and ground state.", "Without spin–orbit coupling, the gap in r²SCAN+rVV10 of a halide of Tl or Pb is typically about 10% too narrow.", "With spin–orbit coupling a gap in r²SCAN+rVV10 is usually too narrow, so it needn't be nearer the real one than the gap without."], "caution": "Some of these results are doubtful; see the notes after them.", "structure": {"cell": {"a": 6.388, "b": 13.407, "c": 6.68}, "sites": [["Tl", "4c", 0, 0.0623, 0.25], ["Tl", "4c", 0, 0.7449, 0.25], ["Sb", "4c", 0, 0.4111, 0.25], ["F", "4c", 0, 0.2639, 0.25], ["F", "16h", 0.2294, 0.38, 0.0359]], "relaxed_in": "r²SCAN+rVV10", "starting_structure": "a calculated one from the Materials Project"}, "values": {"conductivity_W_per_m_K": null}, "ground_state": {"method": "r²SCAN+rVV10", "program": "dft", "energy_above_hull_meV_per_atom": 0, "magnetic_order": "none"}, "notes_on_the_results": {"notes": ["The conductivity isn't settled, since in displacements as large as thermal motion's at 600 K the cubic forces are 30.9% of the harmonic ones, and we trust force constants of the lattice at rest only up to 30%. The fitted force constants give no imaginary phonon.", "Its phonons' widths are on average 43.1% of their frequencies, counting none as over 100%, where we trust this perturbation theory only up to 8%. Without four-phonon scattering, whose calculated rates are unsure once they are so high, the mean width would be 16.5%. Much of the heat would pass by tunnelling between modes, which this method overestimates in a crystal of weakly bound layers, chains or molecules. The solution itself came to 0.51 W/(m K), as a mean over directions. That and the figures below may be far off, and count as no values. In our tests, crystals that were too anharmonic mostly came out at 0.4 to 0.9 times their measured conductivities, but CuI at 4 times. The force constants were fitted to the forces in 86 randomly displaced supercells, with Born charges found by perturbation theory with r²SCAN.", "By direction, the solution came to 0.59 W/(m K) along a, 0.34 along b and 0.61 along c. The lowest isn't settled, since much of it is tunnelling between modes, which this method overestimates across weakly bound layers or chains.", "The heat capacity is 2.26 MJ/(m³ K). In displacements as large as classical thermal motion's, the cubic forces are 31% of the harmonic ones. The strongest bonds set that figure, which says little of a loosely held atom. Over all the modes, most of which carry little heat, the phonons' widths are on average 43.1% of their frequencies, and would be 16.5% without four-phonon scattering. Four-phonon collisions make 45% of the scattering of those that carry the heat.", "Half of the heat is carried by phonons below 40 cm⁻¹, and nine tenths below 379, in a spectrum that reaches 538 and whose widest gap runs from 437 to 504. Half is carried by free paths of over 0.47 nm, in modes that hold 2.8% of the heat capacity. Half is carried by phonons that are faster than 1.2 km/s, and half by those that live longer than 0.44 ps. These medians follow whichever modes still carry the heat, so more scattering can raise them.", "By frequency, in steps of 50 cm⁻¹ from zero, the shares of the heat are 55, 9, 3, 4, 5, 5, 3, 11 and 5%, with 1% above 450. By branch, counted from the lowest at each wavevector, the first 6 carry 23, 13, 10, 2, 1 and 2%, and the other 42 together 50%.", "These are the 8 modes with the largest shares of the heat on this mesh of 378 wavevectors, each with its number of equivalent wavevectors, its frequency, speed and lifetime, and their joint share: branch 1 at q = (1/9, 0, 1/7), ×4, 8 cm⁻¹, 1.3 km/s, 8.0 ps, 2.9%; branch 3 at q = (1/9, 0, 0), ×2, 15 cm⁻¹, 2.5 km/s, 4.3 ps, 2.8%; branch 1 at q = (1/9, 1/3, 1/7), ×8, 13 cm⁻¹, 1.2 km/s, 3.7 ps, 2.1%; branch 3 at q = (0, 0, 1/7), ×2, 19 cm⁻¹, 2.5 km/s, 2.5 ps, 2.1%; branch 44 at q = (1/9, 1/3, 1/7), ×8, 385 cm⁻¹, 8.0 km/s, 0.10 ps, 2.0%; branch 1 at q = (0, 1/3, 0), ×2, 11 cm⁻¹, 1.3 km/s, 5.6 ps, 1.6%; branch 1 at q = (1/9, 1/3, 0), ×4, 12 cm⁻¹, 1.1 km/s, 5.0 ps, 1.6%; branch 2 at q = (1/9, 0, 1/7), ×4, 11 cm⁻¹, 1.3 km/s, 4.2 ps, 1.5%. The modes nearest Γ also stand for the longer waves that the mesh misses, so their shares, and those of the lowest frequencies, depend on the mesh. The four-phonon rates are sampled at random, so the lifetime and share of a mode that is scattered mostly that way can be far off.", "It would be 24% higher without four-phonon scattering, the same with one isotope of each element, and the same by relaxation times. Tunnelling between modes gives 80% of it, or 0.41 W/(m K), which is left out of the shares of the heat above. In grains of 100 nm, whose walls scatter every phonon, it is 0.51 W/(m K), or 100% as much. That includes 0.41 W/(m K) of tunnelling, which was calculated again with the walls' scattering added to the modes' widths. Of the heat in those grains, tunnelling aside, half is carried below 43 cm⁻¹ and nine tenths below 381, and the lowest three branches carry 45%. Tunnelling isn't calculated again for the mean values without four-phonon scattering and with one isotope of each element, but is held at 0.41 W/(m K).", "By the fitted force constants, the lowest optical mode at Γ is 27 cm⁻¹, moving the atoms mostly along a, with 81% of its kinetic energy on Tl (56% on Tl2 and 25% on Tl1) and 14% on F (11% on F2); and the lowest mode of the waves that double the cell, at the zone-boundary point q = (1, 0, 0) ≡ (0, 1, 0), is 16 cm⁻¹, moving the atoms mostly along c, with 77% of its kinetic energy on Tl (49% on Tl2 and 28% on Tl1) and 20% on F (14% on F2). Under 40 cm⁻¹ the fit can be off by tens of cm⁻¹, and can hide a weak instability. A mode can be low because its atoms are heavy, so these shares needn't show which atom is held most loosely.", "At 600 K its phonons are strongly damped. Heat then also shifts their frequencies, which is left out, and can change the value by a third or more.", "A separate calculation of its harmonic spectrum, by frozen waves, found no imaginary mode at its own wavevectors."]}, "run_times": {"this_property": ["Drawing of randomly displaced supercells: 2 s on 4 vCPUs (AMD EPYC).", "r²SCAN+rVV10 single point, 41 runs: from 5 s (64 atoms, 4 k-points) to 46 s (80 atoms, 4 k-points) on 16 vCPUs, summing to 8.7 min.", "r²SCAN+rVV10 single point, 47 runs: from 8 s (48 atoms, 4 k-points) to 87 s (80 atoms, 4 k-points) on 4 vCPUs, summing to 26 min.", "r²SCAN+rVV10 single point, 2 runs (80 atoms, 4 k-points): 3 s each on one H100 GPU.", "r²SCAN DFPT permittivity and Born charges with their ground state (16 atoms, 36 k-points, further k-points of its own for the field's response): 39 s on 4 vCPUs (Intel Xeon 6975P-C).", "phono3py and FourPhonon, phonon Boltzmann transport with three-phonon scattering and randomly sampled four-phonon processes, after a fit of force constants to given forces (16 atoms, 378 three-phonon q-points): 5.8 min on 16 vCPUs (AMD EPYC).", "Together these used 5.6 vCPU-hours and 6 s of an H100."]}}